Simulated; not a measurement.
{"series": "Core levels after adsorption of RuO4 on fluorinated crystalline oxides", "what_changes": "the oxide", "about": "These values are gathered from the members' own records, and the series may have further members that aren't given here. A pair of members is compared in the methods that have both. The methods disagree on it if two put it in opposite orders, each by more than any stated margin, and it's otherwise too close to tell if one is within that margin. Signs are counted likewise. A percentage is null where the mean size is within the margin. Agreement between methods doesn't show that they're right.", "quantities": [{"quantity": "O 1s binding energy from the clean face's vacuum level, in eV", "methods_and_checks": ["Plane-wave PAW DFT in VASP 6.6.1, as the difference of total energies with and without a core hole, corrected on a surface for the hole's periodic images. Each functional takes the same structure, which r²SCAN+rVV10 in our DFT code relaxed, mostly from a learned potential's proposal. Each element's binding energies are tied to one measured line, so the functionals' agreement on their size shows little, and it's their changes between members that test them. The runs have a frozen core, and on our test molecules r²SCAN's 2p shifts of Al, Si, P and S were on average 6 to 7% larger than all-electron PySCF's, by up to 0.6 eV, and some metals' were off by as large a share or more. A small shift whose initial- and final-state parts nearly cancel can be off by a larger one. A member with unlike atoms of an element gives the sort that its note names. Unless the quantity names an element, that atom can be of another element from one member to the next, as the one that binds comes first. Outside metals each face has its own zero, its vacuum level, so a change of binding energy between faces includes that of their potentials, and spectra wouldn't show it as it stands. Members can differ in their site and coverage, and their own records have the known errors."], "members": [{"member": "fluorinated wurtzite ZnO(10-10), with 11.9 F per nm²", "note": "1s of O in RuO4, bonded to Ru, and to Zn of the surface; its own record has a doubt; its sort is unchecked against measurements. Its energy was slow to settle, probably as electrons drifted into a level that the hole pulls down, so every functional's value may include some or all of that transfer. Its values, but for PBEsol's, are from a second start, which stops sooner, with less transfer of electrons, and where a transfer is real the first may be the better.", "HSE06": 538.49, "PBEsol": 538.13}, {"member": "fluorinated monoclinic HfO₂(-111), with 18.3 F per nm²", "note": "1s of O in RuO4, bonded to Ru, and to Hf of the surface; its own record has a doubt; its sort is unchecked against measurements. Its energy was slow to settle, probably as electrons drifted into a level that the hole pulls down, so every functional's value may include some or all of that transfer. Its values, but for PBEsol's, are from a second start, which stops sooner, with less transfer of electrons, and where a transfer is real the first may be the better.", "HSE06": 539.15}]}, {"quantity": "shift from free RuO4's O bonded to Ru, in eV", "methods_and_checks": ["Plane-wave PAW DFT in VASP 6.6.1, as the difference of total energies with and without a core hole, corrected on a surface for the hole's periodic images. Each functional takes the same structure, which r²SCAN+rVV10 in our DFT code relaxed, mostly from a learned potential's proposal. Each element's binding energies are tied to one measured line, so the functionals' agreement on their size shows little, and it's their changes between members that test them. The runs have a frozen core, and on our test molecules r²SCAN's 2p shifts of Al, Si, P and S were on average 6 to 7% larger than all-electron PySCF's, by up to 0.6 eV, and some metals' were off by as large a share or more. A small shift whose initial- and final-state parts nearly cancel can be off by a larger one. A member with unlike atoms of an element gives the sort that its note names. Unless the quantity names an element, that atom can be of another element from one member to the next, as the one that binds comes first. Outside metals each face has its own zero, its vacuum level, so a change of binding energy between faces includes that of their potentials, and spectra wouldn't show it as it stands. Members can differ in their site and coverage, and their own records have the known errors."], "members": [{"member": "fluorinated wurtzite ZnO(10-10), with 11.9 F per nm²", "note": "1s of O in RuO4, bonded to Ru, and to Zn of the surface; counted from free RuO4's O bonded to Ru; its own record has a doubt; its sort is unchecked against measurements. Its energy was slow to settle, probably as electrons drifted into a level that the hole pulls down, so every functional's value may include some or all of that transfer. Its values, but for PBEsol's, are from a second start, which stops sooner, with less transfer of electrons, and where a transfer is real the first may be the better.", "HSE06": -0.89, "PBEsol": -1.29}, {"member": "fluorinated monoclinic HfO₂(-111), with 18.3 F per nm²", "note": "1s of O in RuO4, bonded to Ru, and to Hf of the surface; counted from free RuO4's O bonded to Ru; its own record has a doubt; its sort is unchecked against measurements. Its energy was slow to settle, probably as electrons drifted into a level that the hole pulls down, so every functional's value may include some or all of that transfer. Its values, but for PBEsol's, are from a second start, which stops sooner, with less transfer of electrons, and where a transfer is real the first may be the better.", "HSE06": -0.23, "PBEsol": -0.32}]}, {"quantity": "shift from the substrate's own line, of a surface atom that the species has changed, in eV", "methods_and_checks": ["Plane-wave PAW DFT in VASP 6.6.1, as the difference of total energies with and without a core hole, corrected on a surface for the hole's periodic images. Each functional takes the same structure, which r²SCAN+rVV10 in our DFT code relaxed, mostly from a learned potential's proposal. Each element's binding energies are tied to one measured line, so the functionals' agreement on their size shows little, and it's their changes between members that test them. The runs have a frozen core, and on our test molecules r²SCAN's 2p shifts of Al, Si, P and S were on average 6 to 7% larger than all-electron PySCF's, by up to 0.6 eV, and some metals' were off by as large a share or more. A small shift whose initial- and final-state parts nearly cancel can be off by a larger one. A member with unlike atoms of an element gives the sort that its note names. Unless the quantity names an element, that atom can be of another element from one member to the next, as the one that binds comes first. Outside metals each face has its own zero, its vacuum level, so a change of binding energy between faces includes that of their potentials, and spectra wouldn't show it as it stands. Members can differ in their site and coverage, and their own records have the known errors."], "members": [{"member": "fluorinated wurtzite ZnO(10-10), with 11.9 F per nm²", "note": "2p3/2 of surface Zn bonded to 2 O and 2 F, and to O of the species; its sort is unchecked against measurements", "r²SCAN": 0.14, "HSE06": 0.12, "PBEsol": 0.11}, {"member": "fluorinated monoclinic HfO₂(-111), with 18.3 F per nm²", "note": "4f7/2 of surface Hf bonded to 3 O and 4 F, and to O of the species; its sort is unchecked against measurements", "r²SCAN": 1.03, "HSE06": 1.06, "PBEsol": 0.98}], "agreement": {"margin": 0.1, "all methods": {"on_each_member's_sign": {"agree": 2, "disagree": 0}, "on_each_pair's_order": {"agree": 1, "disagree": 0}}, "HSE06 against r²SCAN": {"on_each_member's_sign": {"agree": 2, "disagree": 0}, "on_each_pair's_order": {"agree": 1, "disagree": 0}, "mean_difference": 0.005, "mean_absolute_difference_as_percent_of_the_mean_size": 4.3, "mean_absolute_difference_in_changes_between_members_as_percent_of_their_mean_size": 5.6}, "PBEsol against r²SCAN": {"on_each_member's_sign": {"agree": 2, "disagree": 0}, "on_each_pair's_order": {"agree": 1, "disagree": 0}, "mean_difference": -0.04, "mean_absolute_difference_as_percent_of_the_mean_size": 6.8, "mean_absolute_difference_in_changes_between_members_as_percent_of_their_mean_size": 2.2}}}]}